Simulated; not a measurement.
{"fragment": "Cu(hfac)2", "formula": "CuC10H2O4F12", "covered_by": "CH3CH(CH2)CH3*, 3 in the cell, or 1.6 a nm²", "abbreviations": {"CH3CH(CH2)CH3": "isobutyl, C4H9", "hfac": "hexafluoroacetylacetonate, C5HO2F6"}, "face": "θ-CuAl₂(001)", "about": "Part of a network of reactions for the thermal atomic layer deposition of CuAl2 on itself. The slab was cut from the crystal at rev-vdW-DF2's lattice (a = 6.044, c = 4.870 Å), and is 7.1 Å thick, with its lowest 55% of atoms held and Al outermost. In rev-vdW-DF2 it had the lowest surface energy of 29 endings of 9 low-index faces that aren't polar, each in its smallest cell, at chemical potentials midway between those of the film's equilibria with its two neighbouring solids. In rev-vdW-DF2's tests of this slab with Cl, CO and an adatom, a finer k-mesh than the energies' moved an energy of adsorption by up to 0.07 eV (5.8%), a wider cell (where the site was the same) by 0.02 eV (1.8%), and more held layers by 0.10 eV (8.0%), where the percentages are of those energies' mean size. The film is taken to be this form of the crystal, though it may grow in another, or be amorphous.", "method": "Plane-wave PAW DFT in our DFT code. rev-vdW-DF2 made the structures and vibrations, from starts that learned potentials proposed, and r²SCAN+rVV10, optB88-vdW and RPBE are single points on those structures. optB88-vdW is close kin to rev-vdW-DF2, so their agreement shows little. RPBE has no dispersion, so it binds large fragments too weakly, to the slab and to each other. A star marks what is adsorbed. Energies are electronic, with no zero-point energy unless they say so. PET-MAD ran with D3 dispersion. The slab is Al80Cu30, with its lowest 60 atoms held, in a cell of 1.83 nm² by 25 Å, with a dipole correction. Its k-mesh is 2×2 shifted for structures and 3×3 for energies, which are extrapolated from a Gaussian smearing of 0.2 eV. Each energy had a search for lower electronic states. rev-vdW-DF2's also tested for a magnet, and the other methods have spin only where it found one. In a bond or a structure the slab's atoms are marked (s) and the layer's (l), and z is from the slab's highest atom under the layer alone. Atoms count as bonded within 1.22 times the sum of their covalent radii plus 0.1 Å, and hollows of different stacking aren't told apart. Wavenumbers are with the slab held still, so by the reduced mass the stretch of a bond to one of its atoms is too low, by up to about half where that atom is much the lighter. The layer is held still too, so the stretch of a heavy atom's bond to one of its light atoms can be several times too low. The layer's copies are spectators, and whatever the equation names is added to them. Every structure has that same count, which stay whole on the slab but are arranged anew, and its energy is taken against the layer alone, as its own search arranged it, which needn't be the lowest way. What is added can squeeze the spectators into the rest of a small cell, which can cost more than on a wide face at this coverage. Only a metal atom that is added, bare or in a complex, may bond to spectators, and not if one of its ligands is their like. Any other bond to one counts as another species, and so as another step. Whether such a layer would form, or last at a process's temperature, isn't tested here.", "the_layer_alone_in_rev-vdW-DF2": {"copies_by_their_bonds": {"C to 1 Al": 3}}, "known_errors": ["Against 9 binding energies of H, O and small molecules on Ru, Rh and Ir, derived from measurements, the mean absolute error was 0.33 eV (29% of the mean size) in rev-vdW-DF2, 0.49 (43%) in r²SCAN+rVV10, 0.33 (29%) in optB88-vdW and 0.29 (25%) in RPBE. In rev-vdW-DF2, all of them were too strong. RPBE's error is mostly that of NH₃ and two alkanes, which it binds too weakly or not at all. In rev-vdW-DF2, 7 differences between them of over 0.2 eV (0.61 on average) were 25% off, and 100% had the right sign. So rev-vdW-DF2 missed our pass mark (0.2 eV and 25%, with differences under 50% off and 85% right in sign). Trends between faces are barely tested. No measured case had a halogen, a precursor or a large ligand, or was on Mo or a compound.", "In all 26 whole reactions that were checked against tabulated enthalpies (of metal halides, carbonyls and RuO₄), all four methods put the way from the gaseous precursor to the film too far uphill, by a mean 1.6 to 1.9 eV a molecule (47% to 57% of the mean size). Their spread doesn't show this error, and how it's shared among the steps is unknown.", "That check is of clean faces. Among spectators only two values were checked, water's binding among O on Ru and CO's barrier to burning among O on Rh (with 0.44 of a layer, against the measured 0.5), and the mean absolute error was 0.18 eV (20% of the mean size) in rev-vdW-DF2, 0.33 (37%) in r²SCAN+rVV10, 0.18 (21%) in optB88-vdW and 0.27 (30%) in RPBE. These are too few for a pass.", "A lower arrangement may exist. A fragment that is no step's reactant has seldom had such a start.", "Of 161 random states and tops on covered faces, a search twice as long from another seed found one lower by over 0.1 eV for 29 (18%), by 1.12 eV at most, and only a higher one for 25. It found one for 1 of the 2 that had none.", "In 14 random cases with no spin in the narrower cells, VASP's r²SCAN+rVV10 gave the saddles' heights over their two ends within 0.008 eV of this program's on average (1.0% of their mean size), and 0.04 eV at worst."], "search": "The learned potential PET-MAD relaxed 112 starts, and then 64 changes to the lowest. The starts brought the free molecule down onto the layer or into a hole in it, or took its poses from the clean face, so a lower form may lie behind a barrier. Some were set aside, as it broke up (20 starts). Another learned potential relaxed the lowest again. DFT relaxed 4 of the proposed structures.", "reaction": "Cu(hfac)2(g) → Cu(hfac)2*", "its_energy_eV": {"covered": {"rev-vdW-DF2": -6.05, "r²SCAN+rVV10": -6.69, "optB88-vdW": -6.69, "RPBE": -2.14, "range": "4.55 eV, 84% of their mean size (0.64 eV without RPBE)", "signs": "agree"}, "clean": {"rev-vdW-DF2": -6.16, "r²SCAN+rVV10": -6.5, "optB88-vdW": -6.59, "RPBE": -3.28}}, "rise_from_the_clean_face_eV": {"rev-vdW-DF2": 0.11, "r²SCAN+rVV10": -0.18, "optB88-vdW": -0.09, "RPBE": 1.14, "range": "1.32 eV, 347% of their mean size (0.29 eV without RPBE)", "signs": "differ"}, "entrance": "PET-MAD pressed the molecule through the layer onto the slab and lifted it off in several ways, and DFT relaxed only the highest point of the lowest one or two, with the height of its centre held and springs that keep its bonds from stretching far, which can raise it. A point whose layer then moved by over 0.8 Å is passed over, so the easiest way in may be lower. It lay 5.9 Å from the slab, and at -0.44 eV against the free molecule in rev-vdW-DF2. So no clear barrier over the gas was seen, but the potential may hide one further in. The layer moved by up to 0.4 Å in that relaxation, so a point further in may lie higher.", "in_rev-vdW-DF2": {"bonded": "Cu to 3 Al and 1 Cu; O to 1 Al (×3); C to 1 Al (×2); F to 1 Al; O to 2 Al", "bonded_on_the_clean_face": "Cu to 4 Al and 1 Cu; O to 1 Al (×3); C to 1 Al (×2); F to 1 Al; O to 2 Al", "bonds_to_the_slab_Å": {"Cu1–Cu(s)": [2.39], "Cu1–Al(s)": [2.56, 2.56, 2.56], "O2–Al(s)": [1.84], "C6–Al(s)": [2.09], "O7–Al(s)": [1.76], "F10–Al(s)": [2.32], "O16–Al(s)": [1.86], "C20–Al(s)": [2.11], "O21–Al(s)": [1.88, 1.89]}, "own_bonds_Å": {"Cu1–O2": 2.05, "O2–C3": 1.36, "C3–C4": 1.34, "C4–C6": 1.49, "C6–O7": 1.42, "C6–C8": 1.52, "C8–F9": 1.35, "C8–F10": 1.4, "C8–F11": 1.35, "C3–C12": 1.51, "C12–F13": 1.35, "C12–F14": 1.37, "C12–F15": 1.36, "Cu1–O16": 2.2, "O16–C17": 1.35, "C17–C18": 1.34, "C18–C20": 1.48, "C20–O21": 1.49, "C20–C22": 1.51, "C22–F23": 1.37, "C22–F24": 1.35, "C22–F25": 1.36, "C17–C26": 1.5, "C26–F27": 1.37, "C26–F28": 1.36, "C26–F29": 1.35}, "bader_charge_e": -5.09, "bader_charges_e": {"Cu1": 0.05, "O2": -1.33, "C3": 0.56, "C4": -0.02, "C6": 0.03, "O7": -1.33, "C8": 1.65, "F9": -0.64, "F10": -0.69, "F11": -0.62, "C12": 1.71, "F13": -0.63, "F14": -0.64, "F15": -0.62, "O16": -1.32, "C17": 0.57, "C18": -0.04, "C20": -0.09, "O21": -1.41, "C22": 1.69, "F23": -0.68, "F24": -0.62, "F25": -0.64, "C26": 1.71, "F27": -0.64, "F28": -0.62, "F29": -0.63}, "work_function_eV": {"the_layer_alone": 4.07, "with_it": 4.57}, "to_the_nearest_spectators_Å": ["F23–H(l) 2.15", "F27–H(l) 2.45", "F23–C(l) 2.77"], "structure_Å": "Cu1 0.00 0.00 0.89; O2 1.74 -0.87 1.53; C3 2.66 -0.58 2.48; C4 3.51 0.46 2.50; H5 4.24 0.49 3.31; C6 3.51 1.61 1.55; O7 2.22 1.95 1.05; C8 4.03 2.79 2.36; F9 5.32 2.63 2.73; F10 4.00 3.99 1.63; F11 3.32 3.06 3.47; C12 2.65 -1.59 3.60; F13 3.62 -1.39 4.52; F14 2.80 -2.86 3.13; F15 1.46 -1.57 4.27; O16 -2.03 0.61 1.51; C17 -2.92 1.15 2.36; C18 -3.35 2.43 2.29; H19 -4.13 2.75 2.98; C20 -2.78 3.49 1.43; O21 -1.56 3.07 0.69; C22 -2.32 4.59 2.37; F23 -1.47 5.43 1.71; F24 -1.64 4.16 3.45; F25 -3.37 5.31 2.83; C26 -3.51 0.16 3.32; F27 -4.08 -0.89 2.65; F28 -2.55 -0.38 4.12; F29 -4.46 0.69 4.12; Cu(s) 0.03 0.39 -1.47; Al(s) -1.87 1.41 -0.16; Al(s) -1.43 -1.54 -0.57; Al(s) 1.94 -1.21 -0.28; Al(s) 4.61 1.16 -0.17; Al(s) 1.53 2.17 -0.55; Al(s) 3.75 4.55 -0.61; Al(s) -4.03 3.99 -0.20; Al(s) -0.91 4.29 -0.60; H(l) 0.46 6.34 2.00; H(l) -5.13 -3.10 2.84; C(l) -1.81 8.17 1.99"}, "doubts": ["Some of these results are doubtful; see the notes after them."], "notes_on_the_results": {"doubts": ["Cu(hfac)2*, with the layer, moves an atom of the slab by about 0.99 Å, so it doesn't simply lie on the face as that was cut.", "In rev-vdW-DF2 1 of 4 starts of Cu(hfac)2* didn't stay as they were. The lowest of those became Cu(hfac)* + hfac*, 0.06 eV below the given state, which may be short-lived.", "On PET-MAD 20 of 112 starts of Cu(hfac)2* broke up, so it may split where it reaches the slab, as most of those starts put it in a ready hole in the layer. Its state is only the lowest that stayed whole.", "On PET-MAD 41 of 112 starts of Cu(hfac)2* on the clean face broke up, so it may split as it lands. Its state is only the lowest that stayed whole."]}, "run_times": ["a search for a fragment's layers with the learned potential PET-MAD (266 atoms): 10,090 s on 16 vCPUs (AMD EPYC).", "anneals by molecular dynamics, and relaxations with a learned potential, and not DFT (149 atoms): 92 s on one shared H100.", "relaxations with a learned potential, and not DFT, 2 runs (149 to 178 atoms): 2 s each on one shared H100.", "rev-vdW-DF2 relaxation of a slab in our DFT code, 9 runs (149 to 178 atoms): 176 to 1,263 s each on 16 vCPUs (AMD EPYC, Intel Xeon).", "rev-vdW-DF2 single point on a slab in our DFT code, with a search for lower electronic states, 6 runs (149 to 178 atoms): 40 to 726 s each on 16 vCPUs (AMD EPYC, Intel Xeon).", "a search for a fragment's poses with the learned potential PET-MAD (139 atoms): 3,090 s on 16 vCPUs (AMD EPYC).", "a search for a fragment's poses among spectators with the learned potential PET-MAD (178 atoms): 4,830 s on 16 vCPUs (AMD EPYC).", "r²SCAN+rVV10 single point on a slab in our DFT code, with a search for lower electronic states, 3 runs (149 to 178 atoms): 226 to 265 s each on 16 vCPUs (AMD EPYC).", "optB88-vdW single point on a slab in our DFT code, with a search for lower electronic states, 3 runs (149 to 178 atoms): 133 to 367 s each on 16 vCPUs (AMD EPYC, Intel Xeon).", "RPBE single point on a slab in our DFT code, with a search for lower electronic states, 3 runs (149 to 178 atoms): 55 to 133 s each on 16 vCPUs (AMD EPYC, Intel Xeon).", "rev-vdW-DF2 force constants of an adsorbate by finite differences in our DFT code, 5 runs (178 atoms): 987 to 2,680 s each on 16 vCPUs (AMD EPYC, Intel Xeon).", "rev-vdW-DF2 relaxation with a molecule's height held in our DFT code, with the learned potential PET-MAD choosing the steps, 2 runs (178 atoms): 1,356 to 1,911 s each on 16 vCPUs (Intel Xeon).", "rev-vdW-DF2 single point on a slab in our DFT code, with a search for lower electronic states, 2 runs (149 to 178 atoms): 391 to 505 s each on 32 vCPUs (AMD EPYC).", "r²SCAN+rVV10 single point on a slab in our DFT code, with a search for lower electronic states (178 atoms): 584 s on 32 vCPUs (Intel Xeon).", "optB88-vdW single point on a slab in our DFT code, with a search for lower electronic states (178 atoms): 282 s on 32 vCPUs (AMD EPYC).", "RPBE single point on a slab in our DFT code, with a search for lower electronic states (178 atoms): 222 s on 32 vCPUs (AMD EPYC).", "a run of our DFT code that needed more memory (149 atoms): 1,511 s on 16 vCPUs (Intel Xeon)."]}